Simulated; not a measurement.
{"property": "core-level binding energies and their shifts (XPS)", "surface": "bare 4H-SiC(11-20)", "species": "The face's own top atoms, with nothing added.", "structure_from": "r²SCAN+rVV10 in our DFT code relaxed it.", "series": ["Core levels of the bare nonpolar faces of hexagonal semiconductors, changing the compound"], "slab": "The slab was cut from the bulk crystal, with 7 atomic layers and a bare, relaxed back. The lowest 3 are held. The best arrangements from annealing with the learned potential PET-MAD-S were at most 0.01 eV lower in DFT. Here its cell has 56 Si and 56 C in all, on 1.07 nm².", "definition": "A binding energy is the energy that takes one electron out of that atom's core shell, with the other electrons relaxed and the nuclei held, as in the main line of an X-ray photoelectron spectrum (XPS). It counts from the clean face's vacuum level, with the substrate's own lines held where they are on the clean face, as spectra are aligned in practice. A measured spectrum counts from the sample's Fermi level, and so lies several eV lower, so it's the distances between the lines here, the substrate's included, that compare with one. A shift is this line less the other, so that a positive one is a higher binding energy. Its initial-state part is the change in the depth of the shell's Kohn–Sham level without a hole, and its final-state part is the rest, which is negative where the hole is better screened. Satellites, multiplets and vibrations are left out.", "method": "Plane-wave PAW DFT in VASP 6.6.1, in r²SCAN, HSE06 and PBEsol, all on that one structure, with a cutoff of 450 eV, real-space projectors, Gaussian smearing of 0.05 eV, a shifted 2×2 mesh, and the Coulomb kernel cut off across the vacuum. The PAW files are Si_GW and C. Each energy is the difference of two self-consistent total energies, with and without the hole (ΔSCF). The hole is spherical and has no spin, and the rest of the core is frozen. The runs have no spin. The electron leaves the slab. Our own classical correction turns the thin slab, with a hole in every cell, into a thick solid with one hole. It treats the hole as a charge in a layered dielectric (after Komsa and Pasquarello, Phys. Rev. Lett. 110, 095505, 2013), whose permittivity is the slab's own answer to a field in r²SCAN. With a hole the bands' fillings are held, with few or no empty bands, so VASP's warnings of too few bands and of their order are expected. The energy is minimised until a step gains under 3 meV, or for at most 16 steps (twice, if those still gain over 30), in PBEsol from the ground state's orbitals, and then in each other functional from the last one's. That aims at the state which grows out of the ground state, though where the hole pulls an empty level down, electrons can drift into it. HSE06 took one point of that mesh, plus r²SCAN's change from there to the whole mesh. Charges are Bader's, from critic2, and count the hole's own. They're only a rough guide to a shift, since a hole makes its atom's basin swell, and the border between two atoms of one element moves easily. A bond here is a distance within about 0.4 Å of the sum of two covalent radii.", "scale": "The calculation gives only differences, so each functional is made to match one measured line of each element, which no shift depends on: C 1s at 290.84 eV in CH4 gas (as given by Wang and Chong, 2025); Si 2p3/2 at 107.1 eV in SiH4 gas (our estimate from the 107.3 eV that Ozaki et al., 2016 give for Si 2p, which we take for the doublet's centre).", "known_errors": "Our lab check was on bare and ended faces of Si, Ge, diamond and SiC, small organic molecules on Si and Ge, and bare III–V faces. r²SCAN missed 31 measured shifts between two lines of one element in one sample by 0.12 eV on average, or 25% of their mean size (HSE06 by 0.12 eV and PBEsol by 0.14 eV), and by 0.6 at most, and had the right sign in 24 of the 25 of 0.2 eV or more. It missed 6 distances between lines of unlike elements by 0.17 eV on average, or 0.06% (HSE06 by 0.16 eV and PBEsol by 0.24 eV), and by 0.3 at most. In a change of those from one species or surface to another it missed by 0.23 eV, or 25% of the changes' mean size. That met our own marks. On the molecules by which we chose the PAW files, r²SCAN's shifts differed on average from those of all-electron PySCF, whose whole core relaxes, by 0.05 eV for C (1%; 10 molecules; 0.03 eV in the final-state part alone) and 0.18 eV for Si (7%; 6 molecules; 0.11 eV in the final-state part alone). In tests on a few insulators and semiconductors, a line moved by 0.03 eV on average and 0.16 at most with the holes twice as far apart, at the same coverage (21 holes, in PBEsol); by 0.03 eV on average and 0.10 at most with a thicker slab (9 holes, in PBEsol); by 0.01 eV on average and 0.08 at most with a finer k-mesh (15 holes, in PBEsol); by 0.03 eV on average and 0.13 at most with a cutoff of 600 eV and exact projectors (9 holes, in r²SCAN). Between our thin slabs of one compound, the distance of the substrate's own lines from each other varies by up to about 0.4 eV (0.7 in SrTiO₃). A line also depends on its structure: bonds 0.02 Å shorter moved one molecule's Hf 4f by 0.22 eV.", "substrate": {"about": "Its own lines are of a hole on one atom near the clean slab's middle, which is only 5 Å under its outermost atoms, moved by their initial-state shifts to the mean of that element's atoms there.", "binding_energy_eV": {"Si 2p3/2": {"r²SCAN": 105.53, "HSE06": 105.56, "PBEsol": 105.57}, "C 1s": {"r²SCAN": 287.81, "HSE06": 287.9, "PBEsol": 288.1}}, "standard_deviation_of_those_atoms'_levels_in_r²SCAN_eV": {"Si": 0.1, "C": 0.08}, "electronic_permittivity_in_the_slab's_middle_in_r²SCAN": 7.4}, "lines": [{"line": "C 1s", "atom": "C1", "which_is": "C bonded to 3 Si", "atoms_like_it_with_itself": 8, "bond_lengths_ang": {"Si": [1.76, 1.77, 1.86]}, "height_over_the_clean_face's_outermost_heavy_atom_ang": 0.0, "binding_energy_eV": {"r²SCAN": 287.25, "HSE06": 287.33, "PBEsol": 287.56}, "shifts": [{"from": "the substrate's own line", "eV": {"r²SCAN": -0.55, "HSE06": -0.56, "PBEsol": -0.54}, "initial-state_part_in_r²SCAN_eV": -0.44, "final-state_part_in_r²SCAN_eV": -0.11}], "in_r²SCAN": {"bader_charge_without_and_with_the_hole_e": [-2.63, -2.29], "correction_for_the_hole's_images_already_included_eV": 2.72}}, {"line": "Si 2p3/2", "atom": "Si2", "which_is": "Si bonded to 3 C", "atoms_like_it_with_itself": 8, "bond_lengths_ang": {"C": [1.75, 1.77, 1.84]}, "height_over_the_clean_face's_outermost_heavy_atom_ang": -0.3, "binding_energy_eV": {"r²SCAN": 105.29, "HSE06": 105.43, "PBEsol": 105.33}, "shifts": [{"from": "the substrate's own line", "eV": {"r²SCAN": -0.24, "HSE06": -0.14, "PBEsol": -0.23}, "initial-state_part_in_r²SCAN_eV": -0.17, "final-state_part_in_r²SCAN_eV": -0.07}], "in_r²SCAN": {"bader_charge_without_and_with_the_hole_e": [2.59, 1.79], "range_of_the_like_atoms'_initial-state_shifts_from_this_one_eV": [0.0, 0.28], "correction_for_the_hole's_images_already_included_eV": 2.7}}, {"line": "Si 2p3/2", "atom": "Si3", "which_is": "Si bonded to 4 C", "atoms_like_it_with_itself": 8, "bond_lengths_ang": {"C": [1.84, 1.87, 1.88, 1.91]}, "height_over_the_clean_face's_outermost_heavy_atom_ang": -1.5, "binding_energy_eV": {"r²SCAN": 105.42, "HSE06": 105.44, "PBEsol": 105.45}, "shifts": [{"from": "the substrate's own line", "eV": {"r²SCAN": -0.12, "HSE06": -0.12, "PBEsol": -0.12}, "initial-state_part_in_r²SCAN_eV": -0.19, "final-state_part_in_r²SCAN_eV": 0.07}], "in_r²SCAN": {"bader_charge_without_and_with_the_hole_e": [2.77, 1.78], "range_of_the_like_atoms'_initial-state_shifts_from_this_one_eV": [0.0, 0.17], "correction_for_the_hole's_images_already_included_eV": 2.66}}, {"line": "C 1s", "atom": "C4", "which_is": "C bonded to 4 Si", "atoms_like_it_with_itself": 8, "bond_lengths_ang": {"Si": [1.85, 1.87, 1.88, 1.93]}, "height_over_the_clean_face's_outermost_heavy_atom_ang": -1.5, "binding_energy_eV": {"r²SCAN": 287.97, "HSE06": 288.07, "PBEsol": 288.25}, "shifts": [{"from": "the substrate's own line", "eV": {"r²SCAN": 0.16, "HSE06": 0.17, "PBEsol": 0.15}, "initial-state_part_in_r²SCAN_eV": 0.14, "final-state_part_in_r²SCAN_eV": 0.02}], "in_r²SCAN": {"bader_charge_without_and_with_the_hole_e": [-2.72, -2.37], "correction_for_the_hole's_images_already_included_eV": 2.66}}], "agreement_of_the_functionals": {"shifts_whose_sign_they_agree_on": 4, "shifts_whose_sign_they_disagree_on": 0, "their_mean_span": "0.04 eV, or 14% of the shifts' mean size"}, "structure": {"about": "In Å, with z along the outward normal. The atoms with lines are numbered, and the slab's nearest atoms follow.", "cell_ang": [[10.652, 0.0, 0.0], [0.0, 10.068, 0.0], [0.0, 0.0, 20.0]], "atoms": ["C1 0.00 0.00 0.00", "Si2 1.58 -0.76 -0.28", "Si3 -2.68 1.87 -1.53", "C4 -0.90 -2.54 -1.54", "C 1.74 -2.49 -0.09", "Si -0.18 1.74 -0.23", "C 2.68 -0.01 -1.56", "C -1.75 2.54 -0.09", "Si 0.17 -3.30 -0.23", "Si -0.89 -0.66 -1.50", "Si -2.66 -3.17 -1.53", "C -4.44 2.49 -1.54", "C -2.65 -0.01 -1.56", "C -1.80 2.47 -3.11", "Si 0.01 -3.19 -3.12", "Si 1.77 -0.67 -3.12", "Si 2.67 -3.17 -1.53", "Si -1.59 4.28 -0.28", "C -3.59 -2.49 -0.09", "C 0.89 2.49 -1.54", "C -0.01 -5.04 0.00", "C -0.01 -0.04 -3.10", "C -3.54 -2.56 -3.11", "Si -4.45 4.38 -1.50", "C -2.69 5.02 -1.56", "Si -0.02 1.84 -3.12", "Si -1.78 4.36 -3.12", "C -0.89 -2.56 -4.65"]}, "run_times": ["the ground state of a slab in VASP, in PBEsol and then r²SCAN, with its answer to a field (112 atoms): 466 s on 16 vCPUs (Intel Xeon).", "the ground state of a slab in VASP, in PBEsol and then r²SCAN and then HSE06 (112 atoms): 1,004 s on 16 vCPUs (Intel Xeon).", "a core hole of a slab in VASP, in PBEsol and then r²SCAN, 6 runs (112 atoms): 203 to 379 s each on 16 vCPUs (AMD EPYC, Intel Xeon).", "a core hole of a slab in VASP, in PBEsol and then r²SCAN and then HSE06, 6 runs (112 atoms): 511 to 855 s each on 16 vCPUs (AMD EPYC)."]}